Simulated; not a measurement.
{"formula": "Sr5In2Ga", "space_group": "Pbam", "property": "orbital make-up of the electronic states", "method": {"name": "r²SCAN, with Löwdin's projections of the states", "program": "our DFT code", "known_error": "In our tests on 61 crystals, our DFT code and VASP agreed within 0.05 eV on a centre and 1 point on a share nine times in ten, but another choice of orbitals often changes a share by 10 to 60% of itself, and typically moves a centre by 0.1 eV, or by 0.3 for an early metal's d and 0.7 for a metal's p."}, "notes": ["Our DFT code projects the states on free atoms' orbitals, made orthogonal by Löwdin's method, and our own script averages over energy, so counts and shares are approximate.", "A shell's centre is the mean energy of the middle 80% of its filled states, over all its element's atoms, and its marks are the means around their 10% and 90% points. Its count includes its share of the bonds, so a formally empty shell has one too.", "Energies are from the Fermi level, and states are counted down to −17 eV. A shell may have gaps between its marks, so its centre is a mean and needn't be a level. Weight in a distant band can pull a mark far out, and the centre too.", "Densities of states are of both spins, and are converged to about 5%, except beside narrow peaks and in dips. Those at the Fermi level are averaged over about 0.1 eV, so beside a steep edge they take in its tail.", "The rest of the states lies in shells that aren't named, such as most elements' outer s, or in no orbital, as between the atoms. Most metals' empty p shells aren't projected on, so their neighbours' counts and shares take in part of that weight.", "The empty d shell of Sr is projected on for the shares, and not for the counts.", "The d shell of Sr is wide enough to take in part of the neighbours' states, so its weight at the Fermi level can be too high.", "These states are calculated without spin–orbit coupling, which would split In 5p."], "caution": "The crystal's structure or ground state is in some doubt; see the notes after the results.", "values": {"filled_shells": {"In 5s": {"electrons_per_atom": 1.7, "centre_eV": -5.07, "lower_mark_eV": -5.6, "upper_mark_eV": -3.3}, "In 5p": {"electrons_per_atom": 3.1, "centre_eV": -0.97, "lower_mark_eV": -2.1, "upper_mark_eV": -0.2}, "Ga 4s": {"electrons_per_atom": 1.7, "centre_eV": -5.73, "lower_mark_eV": -6.3, "upper_mark_eV": -3.8}, "Ga 4p": {"electrons_per_atom": 3.1, "centre_eV": -1.06, "lower_mark_eV": -2.1, "upper_mark_eV": -0.3}}, "states_at_the_fermi_level_per_eV_per_atom": 0.52, "mean_states_per_eV_per_atom_in_ranges_from_the_fermi_level": {"−1.5 to 0 eV": 0.77, "−0.3 to 0 eV": 0.58, "0 to 0.3 eV": 0.68, "0 to 1.5 eV": 0.64}, "shares_at_the_fermi_level_percent": {"Sr 4d": 45, "In 5p": 33, "Ga 4p": 14, "In 5s": 1, "the rest": 7}, "states_at_the_fermi_level_per_eV_per_atom_of_its_element": {"Sr 4d": 0.38, "In 5s": 0.024, "In 5p": 0.69, "Ga 4s": 0.014, "Ga 4p": 0.57}}, "structure": {"cell": {"a": 7.437, "b": 13.995, "c": 5.639}, "sites": [["Sr", "2a", 0, 0, 0], ["Sr", "4g", 0.135, 0.2838, 0], ["Sr", "4h", 0.1653, 0.5996, 0.5], ["In", "4h", 0.1245, 0.8572, 0.5], ["Ga", "2c", 0, 0.5, 0]], "relaxed_in": "r²SCAN", "starting_structure": "a calculated one from the Alexandria database"}, "ground_state": {"method": "r²SCAN", "program": "our DFT code", "energy_above_hull_meV_per_atom": 66, "magnetic_order": "antiferromagnetic", "kind_of_order_is_decided_in_this_method": false}, "notes_on_the_results": {"notes": ["Within 1.5 eV of the Fermi level the density of states, per eV and atom and averaged over about 0.1 eV, is highest (1.06) at −0.55 eV. It stays above half of that from −1.18 to −0.03 eV. Within 1.5 eV of the Fermi level it is lowest (0.45) at +1.00 eV.", "The remaining notes are on the crystal's structure and ground state.", "The magnetic order is undecided, since the lowest states are too close to rank with confidence. DFT often gives a metal weak moments that the real one lacks, so this one's may not be real.", "In its magnetic order, a distortion shifts atoms by up to 0.07 Å, which is averaged out in the structure that is given."]}, "run_times": {"this_property": ["Our DFT code, r²SCAN single point with density of states, 4 runs (32 atoms, 63 k-points, 300-point k-mesh for the density of states, spin-polarised): 13 to 28 min each on 16 vCPUs (AMD EPYC), summing to 73 min.", "Of these, the runs added for the analysis of the shells (methods run: r²SCAN) used 8.6 vCPU-hours.", "Of these, the runs added for the analysis of the Fermi level (methods run: r²SCAN) used 11 vCPU-hours.", "A calculation may also rest on runs that weren't added for it."]}}